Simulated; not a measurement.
{"formula": "CsCuRuF6", "space_group": "C2/c", "property": "a calculation that gave no result", "of": {"calculation": "magnetocrystalline anisotropy", "settings": {"functional": "r2SCAN", "self-consistent": false}}, "method": {"name": "magnetocrystalline anisotropy, for the crystal as relaxed in r²SCAN", "program": "dft"}, "notes": ["The remaining notes are on the crystal's structure and ground state.", "r²SCAN can choose the wrong magnetic order, or give one to a crystal that really has none."], "caution": "The crystal's structure or ground state is in some doubt; see the notes after the results.", "structure": {"cell": {"a": 10.279, "b": 10.669, "c": 7.148, "beta": 132.78}, "sites": [["Cs", "4e", 0, 0.3647, 0.25], ["Cu", "4a", 0, 0, 0], ["Ru", "4c", 0.25, 0.25, 0], ["F", "4e", 0, 0.0593, 0.25], ["F", "4e", 0, 0.6773, 0.25], ["F", "8f", 0.2017, 0.1198, 0.1415], ["F", "8f", 0.2051, 0.1364, 0.7458]], "relaxed_in": "r²SCAN", "starting_structure": "a calculated one from the Alexandria database"}, "ground_state": {"method": "r²SCAN", "program": "dft", "energy_above_hull_meV_per_atom": 26, "magnetic_order": "antiferromagnetic"}, "notes_on_the_results": {"notes": ["The anisotropy is not settled, since second variation couldn't be solved, and self-consistent runs alone aren't made for an order of so low a symmetry. The finest k-mesh has 60 points, with a smearing of 0.05 eV.", "The remaining notes are on the crystal's structure and ground state.", "The crystal's relaxation began in space group Imma with 18 atoms in the primitive cell, and didn't keep that symmetry.", "Without a U, the gap in r²SCAN of a compound with moments on an open d shell can be several times too narrow.", "The ground state leaves out spin–orbit coupling, which is strong on Ru, and can change or remove the moments, and with them the order and any gap."]}, "run_times": {"this_calculation": ["r²SCAN single point with force-theorem magnetic anisotropy, stopped by an error (18 atoms, 60 k-points, spin-polarised): 87 s on 16 vCPUs (Intel Xeon).", "r²SCAN single point (18 atoms, 60 k-points, spin-polarised): 43 s on 16 vCPUs (Intel Xeon).", "pymatgen, Ewald sums of magnetic dipoles: 1 s on 4 vCPUs (Intel Xeon).", "Together these used 35 vCPU-minutes."]}}